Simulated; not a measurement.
{"formula": "RbMn2PuBr8", "space_group": "P-3", "property": "refractive index and optical absorption", "method": {"name": "r²SCAN+U+rVV10 by independent particles, moved to HSE06's gap, without excitons, local fields, phonons or spin–orbit coupling", "program": "dft", "known_error": "We have no test on magnets, and in our tests on 54 other crystals with direct gaps over 1.2 eV, it missed the refractive index measured below the gap by 3% on average."}, "notes": ["Spin–orbit coupling, which is left out, splits a partly filled f shell, and may change the gap and this spectrum markedly.", "The onsets share the error of HSE06's gap. We have no test on such magnets, and in our tests on four magnetic dioxides of actinides HSE06 missed the measured gap by 0.3 eV on average.", "The remaining notes are on the crystal's structure and ground state.", "A partly filled 5f shell has several states in r²SCAN, and a calculation can end in one that is up to 0.1 eV per atom above the lowest, with another gap and another ranking of the magnetic orders.", "r²SCAN puts the filled 5f levels of plutonium too high and the empty ones too low, so the real gap may be much wider than r²SCAN's, as it was by 1.5 to 2 eV in our tests of three dioxides.", "With spin–orbit coupling a gap in r²SCAN+U+rVV10 is usually too narrow, so it needn't be nearer the real one than the gap without.", "r²SCAN+U+rVV10 can choose the wrong magnetic order, or give one to a crystal that really has none."], "caution": "Some of these results are doubtful; see the notes after them.", "values": {"refractive_index_at_long_wavelengths": 1.76, "electronic_permittivity": 3.09, "refractive_index_at_589_nm": 1.79, "refractive_index_at_589_nm_by_polarisation": {"across c": 1.78, "along c": 1.81}, "birefringence_at_long_wavelengths": 0.034, "birefringence_at_589_nm": 0.038, "abbe_number": 37, "onset_of_direct_absorption_at_1_per_μm_eV": 4.4, "onset_above_band_gap_eV": 1.19, "onset_of_direct_absorption_at_10_per_μm_eV": 5.55, "direct_absorption_at_589_nm_per_μm": 0, "efficiency_of_an_ideal_solar_cell_0.5_μm_thick_by_direct_absorption_percent": 0.2}, "structure": {"cell": {"a": 6.816, "c": 10.015}, "sites": [["Rb", "1a", 0, 0, 0], ["Mn", "2d", "1/3", "2/3", 0.2379], ["Pu", "1b", 0, 0, 0.5], ["Br", "2d", "1/3", "2/3", -0.0041], ["Br", "6g", 0.0213, 0.3414, 0.6767]], "relaxed_in": "r²SCAN+U+rVV10 (U = 1.7 eV on Mn)", "starting_structure": "a calculated one from the Alexandria database"}, "ground_state": {"method": "r²SCAN+U+rVV10", "program": "dft", "energy_above_hull_meV_per_atom": 97, "magnetic_order": "antiferromagnetic", "kind_of_order_is_decided_in_this_method": false}, "notes_on_the_results": {"notes": ["Every transition is moved up by 2.19 eV, which makes the least direct gap 3.21 eV, as in HSE06. That is also its band gap, to within 0.02 eV.", "The transition across r²SCAN+U+rVV10's least direct gap is forbidden or nearly so: its Kane energy 2|p|²/m is under 0.01 eV. No transition at that point up to 3.0 eV higher has a mean Kane energy of 1 eV.", "Direct absorption that is under 1 per μm, but can still matter in a thick piece, begins at the least direct gap of 3.21 eV.", "Some polarisation reaches 1 per μm at 3.68 eV, but from 4.01 to 4.38 eV none does, and only at 4.74 eV do they all. By axis, it is first reached at 4.41 eV across c and 4.38 eV along c. In between, the strongest absorption falls back to 0.00 per μm, at 3.85 eV.", "Up to 10 eV, the mean ε₂, smoothed by 0.1 eV, has a peak of 1.5 at 6.2 eV.", "The shift exceeds the gap that it corrects, so the strength of the absorption near the edge is uncertain. Where that absorption is strong, the index is uncertain too, even at long wavelengths. In a magnet one shift for all transitions is crude, and those within an ion's own shell, which colour many such crystals, are missing. Its magnetic order, with its orbitals, has less symmetry than the given structure, and so adds to any difference between polarisations. Domains, or warmth, would average that part out. With Pu, spin–orbit coupling could lower the edge by anything from almost nothing to about 1.2 eV, and no value from this spectrum is corrected for that. If p, d or f levels of Pu form a band edge, spin–orbit coupling mixes them, which can brighten a weak or forbidden transition, though not one that parity forbids, and can shrink the spread between polarisations. r²SCAN+U+rVV10 misplaces the f levels of Pu, so the transitions from or to them are unreliable.", "The order of its spins splits polarisations that the given structure makes alike, so the spread of the onsets is unsure, and the birefringence may owe something to that order.", "A weaker band lies below the main absorption, and the onset at 1 per μm may be either's.", "The remaining notes are on the crystal's structure and ground state.", "The ground state's moments on plutonium are the spins alone, without the orbital moments that spin–orbit coupling brings. The real moments on plutonium, and their order, may be quite different, or they may vanish.", "In its magnetic order, a distortion strains the crystal by up to 0.2% and shifts atoms by up to 0.01 Å, which is averaged out in the structure that is given."]}, "run_times": {"this_property": ["HSE06 single point with band energies, 2 runs (24 atoms, 12 k-points, bands at 6 k-points, spin-polarised): 29 to 37 min each on 32 vCPUs (Intel Xeon).", "PBEsol+U single point, 2 runs (24 atoms, 8 k-points, spin-polarised): 57 s to 1.9 min each on 4 vCPUs (Intel Xeon).", "PBEsol+U search for the lowest filling of the orbitals (24 atoms, 8 k-points, spin-polarised, light settings): 4.8 min on 4 vCPUs (Intel Xeon).", "r²SCAN+U+rVV10 single point with independent-particle optics, 2 runs (24 atoms, 72 k-points, spin-polarised): 6.7 min (1 k-point for the optics, 84 empty bands) and 60 min (182 empty bands, k·p interpolation between the k-points) on 16 vCPUs (Intel Xeon).", "Together these used 53 vCPU-hours."]}}